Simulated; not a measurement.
{"formula": "AgZnGaTe3", "space_group": "Cm", "property": "point defect", "of": {"defect": "F on Te's site", "site": ["Te", "2a", 0.4971, 0, 0.7254]}, "method": {"name": "HSE06 supercell at one k-point, with the atoms held where r²SCAN+rVV10 left them after a search in PBEsol, and corrected for its size", "program": "VASP 6.6.1, with our DFT code for the band gap and the permittivities, and pydefect 0.10.1 for the correction", "known_error": "Twenty donors' levels were 0.13 eV from measured ones on average, but the eight deeper than 0.1 eV were 0.3 off and the worst 1.2."}, "notes": ["Only the nearest neighbours are listed, so longer bonds may be left out.", "The remaining notes are on the crystal's structure and ground state.", "r²SCAN+rVV10 puts Cu's and Ag's filled d levels too high, so such a compound's gap is typically 0.6 to 1.1 eV too narrow, and can close.", "With spin–orbit coupling a gap in r²SCAN+rVV10 is usually too narrow, so it needn't be nearer the real one than the gap without."], "caution": "Some of these results are doubtful; see the notes after them.", "values": {"host_band_gap_eV": 0.98, "stable_charges": [1, -1], "transition_levels": [{"charges": "+1/-1", "above_valence_band_eV": 0.64, "below_conduction_band_eV": 0.33}]}, "structure": {"cell": {"a": 14.475, "b": 4.325, "c": 6.264, "beta": 115.54}, "sites": [["Ag", "2a", 0, 0, 0], ["Zn", "2a", 0.3327, 0, 0.3272], ["Ga", "2a", 0.6645, 0, 0.6748], ["Te", "2a", 0.1719, 0, 0.4286], ["Te", "2a", 0.4971, 0, 0.7254], ["Te", "2a", 0.8269, 0, 0.0819]], "relaxed_in": "r²SCAN+rVV10", "starting_structure": "a calculated one, made by putting other elements into a structure from the Materials Project or the Crystallography Open Database and relaxing it with the learned potential PET-OMat"}, "ground_state": {"method": "r²SCAN+rVV10", "program": "our DFT code", "energy_above_hull_meV_per_atom": 17, "magnetic_order": "none"}, "notes_on_the_results": {"notes": ["Charges from +1 to −1 were calculated, in a supercell of 48 atoms whose images lie 10.7 Å apart. There, at one mean-value k-point, away from Γ, VASP relaxed 15 defect structures with PBEsol, and then, with r²SCAN+rVV10, the best at each charge that the defect held. A relaxation stops, often at its first step in the second functional, once it is predicted to gain under 4 meV more in the first or 8 meV in the second, and that gain is counted. One that runs out of steps may have up to 50 meV left. The size correction (after Kumagai and Oba) uses a static permittivity of 10.5 to 11.2 by axis, from our DFT code's perturbation theory with r²SCAN. That functional gives this crystal a direct gap of only 0.53 eV, so the permittivity is a rough one, from a coarse k-mesh that avoids the points of high symmetry. Of three sites it is on the one that is lowest at a charge of +1, by 0.31 and 0.43 eV in PBEsol. Its other charges were started only there, and on another site its levels may differ.", "VASP then ran HSE06 on three of the defect's structures and on the perfect cell, with the atoms held. Those are the states that were stable in r²SCAN or might become so, and the hybrid hasn't tested any other charge. The valence-band top is the perfect cell's highest level, moved by r²SCAN's step from its k-point to the true top, and the gap of 1.0 eV is HSE06's by our DFT code. These values leave out spin–orbit coupling, which narrows the ground state's gap by 0.11 eV.", "As the Fermi level rises through the gap, the defect's charge goes from +1 to −1. (+1/−1) lies 0.64 eV above the valence-band top and 0.33 eV below the conduction-band bottom. It takes more than one electron at once (negative U), and there the charge 0 lies 0.32 eV higher by a hydrogen-like estimate.", "Counting from the valence-band top, the study from r²SCAN+rVV10's energies, in the same gap, has (+1/−1) at 0.47 eV.", "At a charge of +1, it has 1 Ga at 1.89 Å and 1 Zn at 2.28 Å, where Te had 1 Ga at 2.58 Å, 1 Zn at 2.60 Å and 2 Ag at 2.75 Å (of which 2 Ag are now 3.93 Å away), and lies 1.1 Å off the site. At a charge of −1, it has 1 Zn at 1.97 Å and 1 Ga at 2.05 Å, where Te had 1 Ga at 2.58 Å, 1 Zn at 2.60 Å and 2 Ag at 2.75 Å (of which 2 Ag are now 3.27 to 3.65 Å away), and lies 0.9 Å off the site, and one Ga atom has moved 1.7 Å towards the defect's site."]}, "run_times": {"this_property": ["Our DFT code, r²SCAN single point, 2 runs (6 atoms): 7 s (48 k-points) and 25 s (192 k-points) on 4 vCPUs (Intel Xeon).", "Our DFT code, r²SCAN single point with band energies, 3 runs (6 atoms, 135 k-points): from 12 s (bands at 4 k-points) to 43 s (bands at 204 k-points) on 4 vCPUs (Intel Xeon 6975P-C), summing to 71 s.", "Our DFT code, HSE06 single point with band energies (6 atoms, 100 k-points, bands at 3 k-points): 87 s on 16 vCPUs (AMD EPYC).", "Our DFT code, HSE06 single point (6 atoms, 100 k-points): 37 s on 16 vCPUs (AMD EPYC 9R45).", "Our DFT code, r²SCAN DFPT permittivity and Born charges with their ground state (6 atoms, 48 k-points): 2.8 min on 4 vCPUs (AMD EPYC 9R45).", "Our DFT code, r²SCAN DFPT Γ-point phonons with their ground state (6 atoms, 48 k-points): 9.1 min on 4 vCPUs (AMD EPYC 9R45).", "pydefect, finite-size charge corrections, 15 runs: 2 to 3 s each on 4 vCPUs (AMD EPYC), summing to 36 s.", "Its runs, timed or not, include those on the perfect crystal, and the semilocal search for the defect's structures."]}}